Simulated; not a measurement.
{"formula": "Ni2Fe3Sb(PO4)6", "space_group": "R3", "property": "band gap and magnetic moments under pressure", "method": {"name": "r²SCAN+U (U = 2.4 eV on Ni and 2.5 eV on Fe), from cells of slightly less and more volume with the shape and atoms relaxed, at 0 K", "program": "dft", "known_error": "In our tests of r²SCAN on nine mostly stiff crystals without moments, the gap's dE/d ln V was on average 1.0 eV from the measured one and its dE/dP 7 meV per GPa, though a soft crystal's error per GPa can be many times that, and those tests say nothing of a magnet's slopes."}, "notes": ["The slopes leave out spin–orbit coupling, which can change them.", "The remaining notes are on the crystal's structure and ground state.", "In our tests on oxides, the gap in r²SCAN with a U missed measured ones by 0.5 eV on average, and was about as often too wide as too narrow.", "r²SCAN+U can choose the wrong magnetic order, or give one to a crystal that really has none."], "caution": "The crystal's structure or ground state is in some doubt; see the notes after the results.", "structure": {"cell": {"a": 8.567, "c": 20.5}, "sites": [["Ni", "3a", 0, 0, -0.0011], ["Ni", "3a", 0, 0, 0.4936], ["Fe", "3a", 0, 0, 0.1384], ["Fe", "3a", 0, 0, 0.3498], ["Fe", "3a", 0, 0, 0.6368], ["Sb", "3a", 0, 0, 0.8512], ["P", "9b", 0.0037, 0.7077, 0.243], ["P", "9b", 0.0366, 0.3674, 0.4089], ["O", "9b", 0.0035, 0.1989, 0.8059], ["O", "9b", 0.0008, 0.8013, 0.3048], ["O", "9b", 0.0142, 0.1803, 0.4199], ["O", "9b", 0.0142, 0.8367, 0.9178], ["O", "9b", 0.1413, 0.6782, 0.8485], ["O", "9b", 0.1462, 0.4655, 0.3501], ["O", "9b", 0.1654, 0.6788, 0.2345], ["O", "9b", 0.1688, 0.4824, 0.7354]], "relaxed_in": "r²SCAN+U (U = 2.4 eV on Ni and 2.5 eV on Fe)", "starting_structure": "a calculated one from the Materials Project"}, "values": {"gap_slope_with_pressure_meV_per_GPa": 36.0, "gap_slope_with_log_volume_eV": -5.15, "least_direct_gap_slope_with_log_volume_eV": -4.88, "log_moment_slope_with_log_volume": 0.02, "hydrostatic_bulk_modulus_GPa": 143}, "ground_state": {"method": "r²SCAN+U", "program": "dft", "energy_above_hull_meV_per_atom": 22, "band_gap_eV": 2.94, "band_gap_with_spin_orbit_eV": 2.92, "magnetic_order": "ferrimagnetic", "kind_of_order_is_decided_in_this_method": false}, "notes_on_the_results": {"notes": ["With 2% less and more volume (steps of 0.02 in ln V), and the shape and atoms relaxed, in the same magnetic order, the pressure changes by +3.00 and −2.72 GPa, which is a bulk modulus of 143 GPa. Each 1% of volume changes a by 0.27% and c by 0.45%.", "The r²SCAN+U gap changes by +102 meV when squeezed and by −104 meV when stretched, so dE/d ln V is −5.15 eV and dE/dP is 36.0 meV per GPa.", "The least direct gap changes by +97 meV when squeezed and by −98 meV when stretched, so its dE/d ln V is −4.88 eV and its dE/dP is 34.2 meV per GPa.", "The integral of the spin density's size, which is 0.52 μB per atom, changes by −0.05% when squeezed and by +0.04% when stretched, so d ln m/d ln V is 0.02. The net moment doesn't change.", "The remaining notes are on the crystal's structure and ground state.", "The magnetic order is undecided, since the lowest states are too close to rank with confidence."]}, "run_times": {"this_property": ["r²SCAN+U relaxation in a fixed cell, 5 runs (36 atoms, 98 k-points, spin-polarised): from 75 s to 2.4 min (both of those: 5 steps) on 16 vCPUs (AMD EPYC), summing to 9.1 min.", "r²SCAN+U single point with band energies, 3 runs (36 atoms, 98 k-points, bands at 32 k-points, spin-polarised): 48 to 53 s each on 16 vCPUs (AMD EPYC), summing to 2.5 min.", "Together these used 3.1 vCPU-hours."]}}